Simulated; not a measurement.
{"formula": "Mn2SiS4", "space_group": "Pnma", "property": "infrared spectrum", "method": {"name": "r²SCAN, from the harmonic vibrations at Γ and the Born charges, with those charges from Berry phases, and with the electronic permittivity in HSE06", "program": "dft", "known_error": "In our tests of r²SCAN on 200 measured infrared and Raman lines of 41 crystals, half of the frequencies were within 1.6% and nine in ten within 7%, soft ones worst, but no intensity was compared with a measurement; none of those tests was on a magnet."}, "notes": ["By symmetry, the optical modes are 11Ag + 7B1g + 11B2g + 7B3g, seen in Raman spectra alone; 13B1u + 9B2u + 13B3u, seen in infrared spectra alone; and 10Au, seen in neither.", "Only a few kinds of bond are examined in naming a mode's motion, so it may also stretch others.", "The lines are at their harmonic, transverse frequencies. Stability away from Γ wasn't calculated. Intensities are areas, averaged over directions and for a mole of the formula as it's written. A relative one has the largest as 100, and is null where symmetry forbids the line. Brackets give the direction of the field that is absorbed. Only the main shares of the kinetic energy are given.", "The remaining notes are on the crystal's structure and ground state.", "r²SCAN can choose the wrong magnetic order, or give one to a crystal that really has none."], "caution": "Some of these results are doubtful; see the notes after them.", "structure": {"cell": {"a": 12.618, "b": 7.379, "c": 5.921}, "sites": [["Mn", "4a", 0, 0, 0], ["Mn", "4c", 0.2293, 0.25, 0.4904], ["Si", "4c", 0.4102, 0.25, 0.9074], ["S", "4c", 0.0663, 0.25, 0.7373], ["S", "4c", 0.4075, 0.25, 0.2629], ["S", "8d", 0.1669, 0.5225, 0.2538]], "relaxed_in": "r²SCAN", "starting_structure": "a measured one from the Crystallography Open Database"}, "values": {"infrared_active_lines": 35, "strongest_line_cm-1": 536, "its_intensity_km_per_mol": 720, "total_intensity_km_per_mol": 3135, "highest_polar_longitudinal_frequency_cm-1": 582, "lines": [{"frequency_cm-1": 57, "symmetry": "Au", "relative_intensity": null, "raman_active": false, "kinetic_energy": "Mn 56%, S 38%"}, {"frequency_cm-1": 67, "symmetry": "B3u (∥ a)", "relative_intensity": 0, "raman_active": false, "kinetic_energy": "Mn 52%, S 38%"}, {"frequency_cm-1": 72, "symmetry": "B3g", "relative_intensity": null, "raman_active": true, "kinetic_energy": "Mn 73%, S 24%"}, {"frequency_cm-1": 78, "symmetry": "Au", "relative_intensity": null, "raman_active": false, "kinetic_energy": "Mn 71%, S 28%"}, {"frequency_cm-1": 78, "symmetry": "B2u (∥ b)", "relative_intensity": 0, "raman_active": false, "kinetic_energy": "Mn 78%, S 21%"}, {"frequency_cm-1": 80, "symmetry": "Ag", "relative_intensity": null, "raman_active": true, "kinetic_energy": "Mn 67%, S 29%"}, {"frequency_cm-1": 89, "symmetry": "B2u (∥ b)", "relative_intensity": 0, "raman_active": false, "kinetic_energy": "Mn 87%"}, {"frequency_cm-1": 91, "symmetry": "Au", "relative_intensity": null, "raman_active": false, "kinetic_energy": "Mn 71%, S 22%"}, {"frequency_cm-1": 99, "symmetry": "B1u (∥ c)", "relative_intensity": 0, "raman_active": false, "kinetic_energy": "Mn 81%, S 19%"}, {"frequency_cm-1": 102, "symmetry": "B1u (∥ c)", "relative_intensity": 0, "raman_active": false, "kinetic_energy": "Mn 77%, S 20%"}, {"frequency_cm-1": 103, "symmetry": "B2u (∥ b)", "relative_intensity": 7, "raman_active": false, "kinetic_energy": "Mn 74%, S 22%"}, {"frequency_cm-1": 110, "symmetry": "B2g", "relative_intensity": null, "raman_active": true, "kinetic_energy": "Mn 69%, S 19%"}, {"frequency_cm-1": 112, "symmetry": "Ag", "relative_intensity": null, "raman_active": true, "kinetic_energy": "Mn 67%, S 23%"}, {"frequency_cm-1": 116, "symmetry": "B1u (∥ c)", "relative_intensity": 0, "raman_active": false, "kinetic_energy": "Mn 87%"}, {"frequency_cm-1": 120, "symmetry": "B1g", "relative_intensity": null, "raman_active": true, "kinetic_energy": "Mn 62%, S 22%, Si 16%"}, {"frequency_cm-1": 120, "symmetry": "Au", "relative_intensity": null, "raman_active": false, "kinetic_energy": "Mn 77%"}, {"frequency_cm-1": 120, "symmetry": "B3u (∥ a)", "relative_intensity": 1, "raman_active": false, "kinetic_energy": "Mn 78%"}, {"frequency_cm-1": 124, "symmetry": "B2g", "relative_intensity": null, "raman_active": true, "kinetic_energy": "S 55%, Mn 32%", "motion": "shifts SiS₄ groups"}, {"frequency_cm-1": 124, "symmetry": "B3u (∥ a)", "relative_intensity": 5, "raman_active": false, "kinetic_energy": "Mn 69%, S 20%"}, {"frequency_cm-1": 137, "symmetry": "B1g", "relative_intensity": null, "raman_active": true, "kinetic_energy": "S 71%, Mn 25%"}, {"frequency_cm-1": 146, "symmetry": "B3g", "relative_intensity": null, "raman_active": true, "kinetic_energy": "S 84%", "motion": "turns SiS₄ groups"}, {"frequency_cm-1": 147, "symmetry": "B1u (∥ c)", "relative_intensity": 0, "raman_active": false, "kinetic_energy": "S 41%, Mn 32%, Si 26%"}, {"frequency_cm-1": 154, "symmetry": "Ag", "relative_intensity": null, "raman_active": true, "kinetic_energy": "S 63%, Mn 21%, Si 16%"}, {"frequency_cm-1": 154, "symmetry": "B3g", "relative_intensity": null, "raman_active": true, "kinetic_energy": "S 69%, Si 27%", "motion": "shifts SiS₄ groups"}, {"frequency_cm-1": 158, "symmetry": "Ag", "relative_intensity": null, "raman_active": true, "kinetic_energy": "S 56%, Mn 25%, Si 18%", "motion": "shifts SiS₄ groups"}, {"frequency_cm-1": 166, "symmetry": "B1g", "relative_intensity": null, "raman_active": true, "kinetic_energy": "S 85%"}, {"frequency_cm-1": 167, "symmetry": "B3u (∥ a)", "relative_intensity": 0, "raman_active": false, "kinetic_energy": "Mn 78%, S 19%"}, {"frequency_cm-1": 168, "symmetry": "B2g", "relative_intensity": null, "raman_active": true, "kinetic_energy": "S 70%, Si 18%", "motion": "shifts SiS₄ groups"}, {"frequency_cm-1": 169, "symmetry": "Au", "relative_intensity": null, "raman_active": false, "kinetic_energy": "S 66%, Mn 34%", "motion": "turns SiS₄ groups"}, {"frequency_cm-1": 171, "symmetry": "B2u (∥ b)", "relative_intensity": 29, "raman_active": false, "kinetic_energy": "Mn 61%, S 31%", "motion": "stretches Mn–S"}, {"frequency_cm-1": 172, "symmetry": "B3u (∥ a)", "relative_intensity": 40, "raman_active": false, "kinetic_energy": "Mn 68%, S 28%", "motion": "stretches Mn–S"}, {"frequency_cm-1": 182, "symmetry": "B2u (∥ b)", "relative_intensity": 3, "raman_active": false, "kinetic_energy": "S 73%, Mn 23%", "motion": "turns SiS₄ groups"}, {"frequency_cm-1": 182, "symmetry": "Ag", "relative_intensity": null, "raman_active": true, "kinetic_energy": "S 93%", "motion": "turns SiS₄ groups"}, {"frequency_cm-1": 184, "symmetry": "B2g", "relative_intensity": null, "raman_active": true, "kinetic_energy": "Mn 57%, S 34%"}, {"frequency_cm-1": 187, "symmetry": "B3g", "relative_intensity": null, "raman_active": true, "kinetic_energy": "S 97%", "motion": "stretches Mn–S"}, {"frequency_cm-1": 187, "symmetry": "B1u (∥ c)", "relative_intensity": 50, "raman_active": false, "kinetic_energy": "Mn 57%, S 37%", "motion": "stretches Mn–S"}, {"frequency_cm-1": 187, "symmetry": "B1g", "relative_intensity": null, "raman_active": true, "kinetic_energy": "S 93%", "motion": "turns SiS₄ groups"}, {"frequency_cm-1": 191, "symmetry": "Au", "relative_intensity": null, "raman_active": false, "kinetic_energy": "Mn 49%, S 46%", "motion": "stretches Mn–S"}, {"frequency_cm-1": 195, "symmetry": "B2g", "relative_intensity": null, "raman_active": true, "kinetic_energy": "S 84%", "motion": "stretches Mn–S"}, {"frequency_cm-1": 208, "symmetry": "B3u (∥ a)", "relative_intensity": 3, "raman_active": false, "kinetic_energy": "Mn 70%, S 27%", "motion": "stretches Mn–S"}, {"frequency_cm-1": 211, "symmetry": "B1u (∥ c)", "relative_intensity": 2, "raman_active": false, "kinetic_energy": "Mn 75%, S 18%"}, {"frequency_cm-1": 213, "symmetry": "Au", "relative_intensity": null, "raman_active": false, "kinetic_energy": "S 81%, Mn 19%", "motion": "turns SiS₄ groups"}, {"frequency_cm-1": 216, "symmetry": "B1u (∥ c)", "relative_intensity": 0, "raman_active": false, "kinetic_energy": "S 84%", "motion": "stretches Mn–S"}, {"frequency_cm-1": 216, "symmetry": "B3u (∥ a)", "relative_intensity": 0, "raman_active": false, "kinetic_energy": "S 87%", "motion": "turns SiS₄ groups"}, {"frequency_cm-1": 221, "symmetry": "B1g", "relative_intensity": null, "raman_active": true, "kinetic_energy": "S 99%", "motion": "bends SiS₄ groups"}, {"frequency_cm-1": 227, "symmetry": "B2g", "relative_intensity": null, "raman_active": true, "kinetic_energy": "S 95%", "motion": "bends SiS₄ groups"}, {"frequency_cm-1": 232, "symmetry": "B2u (∥ b)", "relative_intensity": 3, "raman_active": false, "kinetic_energy": "S 87%", "motion": "turns SiS₄ groups"}, {"frequency_cm-1": 234, "symmetry": "Ag", "relative_intensity": null, "raman_active": true, "kinetic_energy": "S 87%", "motion": "bends SiS₄ groups"}, {"frequency_cm-1": 237, "symmetry": "Au", "relative_intensity": null, "raman_active": false, "kinetic_energy": "S 82%", "motion": "bends SiS₄ groups"}, {"frequency_cm-1": 239, "symmetry": "B2u (∥ b)", "relative_intensity": 21, "raman_active": false, "kinetic_energy": "S 78%", "motion": "bends SiS₄ groups"}, {"frequency_cm-1": 242, "symmetry": "B3g", "relative_intensity": null, "raman_active": true, "kinetic_energy": "S 94%", "motion": "stretches Mn–S"}, {"frequency_cm-1": 250, "symmetry": "B1u (∥ c)", "relative_intensity": 0, "raman_active": false, "kinetic_energy": "S 83%", "motion": "bends SiS₄ groups"}, {"frequency_cm-1": 254, "symmetry": "Au", "relative_intensity": null, "raman_active": false, "kinetic_energy": "S 85%", "motion": "bends SiS₄ groups"}, {"frequency_cm-1": 255, "symmetry": "B3u (∥ a)", "relative_intensity": 13, "raman_active": false, "kinetic_energy": "S 80%", "motion": "bends SiS₄ groups"}, {"frequency_cm-1": 255, "symmetry": "B2u (∥ b)", "relative_intensity": 0, "raman_active": false, "kinetic_energy": "S 88%", "motion": "bends SiS₄ groups"}, {"frequency_cm-1": 260, "symmetry": "Ag", "relative_intensity": null, "raman_active": true, "kinetic_energy": "S 89%", "motion": "bends SiS₄ groups"}, {"frequency_cm-1": 265, "symmetry": "B1u (∥ c)", "relative_intensity": 0, "raman_active": false, "kinetic_energy": "S 84%", "motion": "bends SiS₄ groups"}, {"frequency_cm-1": 270, "symmetry": "B2g", "relative_intensity": null, "raman_active": true, "kinetic_energy": "S 82%", "motion": "bends SiS₄ groups"}, {"frequency_cm-1": 270, "symmetry": "B1g", "relative_intensity": null, "raman_active": true, "kinetic_energy": "S 93%", "motion": "bends SiS₄ groups"}, {"frequency_cm-1": 271, "symmetry": "B3g", "relative_intensity": null, "raman_active": true, "kinetic_energy": "S 94%", "motion": "bends SiS₄ groups"}, {"frequency_cm-1": 273, "symmetry": "B3u (∥ a)", "relative_intensity": 0, "raman_active": false, "kinetic_energy": "S 86%", "motion": "bends SiS₄ groups"}, {"frequency_cm-1": 307, "symmetry": "B1u (∥ c)", "relative_intensity": 25, "raman_active": false, "kinetic_energy": "S 78%, Si 16%", "motion": "bends SiS₄ groups"}, {"frequency_cm-1": 314, "symmetry": "B3u (∥ a)", "relative_intensity": 0, "raman_active": false, "kinetic_energy": "S 78%", "motion": "bends SiS₄ groups"}, {"frequency_cm-1": 317, "symmetry": "Ag", "relative_intensity": null, "raman_active": true, "kinetic_energy": "S 82%, Si 15%", "motion": "bends SiS₄ groups"}, {"frequency_cm-1": 317, "symmetry": "B2g", "relative_intensity": null, "raman_active": true, "kinetic_energy": "S 85%", "motion": "bends SiS₄ groups"}, {"frequency_cm-1": 393, "symmetry": "B3u (∥ a)", "relative_intensity": 0, "raman_active": false, "kinetic_energy": "S 99%", "motion": "stretches Si–S symmetrically"}, {"frequency_cm-1": 395, "symmetry": "B1u (∥ c)", "relative_intensity": 7, "raman_active": false, "kinetic_energy": "S 99%", "motion": "stretches Si–S symmetrically"}, {"frequency_cm-1": 396, "symmetry": "B2g", "relative_intensity": null, "raman_active": true, "kinetic_energy": "S 99%", "motion": "stretches Si–S symmetrically"}, {"frequency_cm-1": 397, "symmetry": "Ag", "relative_intensity": null, "raman_active": true, "kinetic_energy": "S 100%", "motion": "stretches Si–S symmetrically"}, {"frequency_cm-1": 483, "symmetry": "B2u (∥ b)", "relative_intensity": 68, "raman_active": false, "kinetic_energy": "Si 60%, S 40%", "motion": "stretches Si–S antisymmetrically"}, {"frequency_cm-1": 483, "symmetry": "Ag", "relative_intensity": null, "raman_active": true, "kinetic_energy": "Si 61%, S 39%", "motion": "stretches Si–S antisymmetrically"}, {"frequency_cm-1": 486, "symmetry": "B3g", "relative_intensity": null, "raman_active": true, "kinetic_energy": "Si 61%, S 39%", "motion": "stretches Si–S antisymmetrically"}, {"frequency_cm-1": 487, "symmetry": "B2g", "relative_intensity": null, "raman_active": true, "kinetic_energy": "Si 60%, S 40%", "motion": "stretches Si–S antisymmetrically"}, {"frequency_cm-1": 497, "symmetry": "B1g", "relative_intensity": null, "raman_active": true, "kinetic_energy": "Si 61%, S 39%", "motion": "stretches Si–S antisymmetrically"}, {"frequency_cm-1": 498, "symmetry": "Au", "relative_intensity": null, "raman_active": false, "kinetic_energy": "Si 60%, S 38%", "motion": "stretches Si–S antisymmetrically"}, {"frequency_cm-1": 498, "symmetry": "B3u (∥ a)", "relative_intensity": 57, "raman_active": false, "kinetic_energy": "Si 59%, S 40%", "motion": "stretches Si–S antisymmetrically"}, {"frequency_cm-1": 525, "symmetry": "B1u (∥ c)", "relative_intensity": 0, "raman_active": false, "kinetic_energy": "Si 58%, S 40%", "motion": "stretches Si–S antisymmetrically"}, {"frequency_cm-1": 535, "symmetry": "Ag", "relative_intensity": null, "raman_active": true, "kinetic_energy": "Si 62%, S 38%", "motion": "stretches Si–S antisymmetrically"}, {"frequency_cm-1": 536, "symmetry": "B1u (∥ c)", "relative_intensity": 100, "raman_active": false, "kinetic_energy": "Si 64%, S 36%", "motion": "stretches Si–S antisymmetrically"}, {"frequency_cm-1": 542, "symmetry": "B2g", "relative_intensity": null, "raman_active": true, "kinetic_energy": "Si 63%, S 37%", "motion": "stretches Si–S antisymmetrically"}, {"frequency_cm-1": 546, "symmetry": "B3u (∥ a)", "relative_intensity": 0, "raman_active": false, "kinetic_energy": "Si 65%, S 34%", "motion": "stretches Si–S antisymmetrically"}]}, "ground_state": {"method": "r²SCAN", "program": "dft", "energy_above_hull_meV_per_atom": 0, "magnetic_order": "antiferromagnetic"}, "notes_on_the_results": {"notes": ["The field's k-mesh was a little too coarse. So HSE06's response is corrected by half of the change that PBEsol+U shows from that mesh to a converged one, since HSE06's electronic permittivity changed by about that share in our tests. Uncorrected, the mean electronic permittivity is 5.61. In our tests HSE06's electronic permittivity was 5% below the measured one in MnO, and 7 to 25% below PBEsol+U's in four oxides.", "The Born charges, as means over directions and each element's atoms, are 2.54 for Mn, 2.86 for Si and −1.98 for S. A line's dipole needn't follow from the mean Born charges, since their principal values run from 1.75 to 3.01 for Mn, from 2.32 to 3.71 for Si and from −3.15 to −1.37 for S.", "The remaining notes are on the crystal's structure and ground state.", "Without a U, the gap in r²SCAN of a compound with moments on an open d shell can be several times too narrow."]}, "run_times": {"this_property": ["r²SCAN finite-difference Γ-point phonons with their ground state (28 atoms, 48 k-points, spin-polarised): 41 min on 16 vCPUs (AMD EPYC).", "r²SCAN single point with Berry-phase polarisation, 26 runs (28 atoms, 105 k-points, spin-polarised): 3.5 to 16 min each on 16 vCPUs, summing to 3.0 h.", "HSE06 single point (28 atoms, 18 k-points, spin-polarised): 74 s on 16 vCPUs (AMD EPYC).", "HSE06 DFPT permittivity and Born charges with their ground state (28 atoms, 18 k-points, spin-polarised): 56 min on 32 vCPUs (AMD EPYC).", "PBEsol+U single point (28 atoms, 16 k-points, spin-polarised): 15 s on 4 vCPUs (Intel Xeon 6975P-C).", "PBEsol+U single point (28 atoms, 105 k-points, spin-polarised): 24 s on 16 vCPUs (AMD EPYC).", "PBEsol+U single point with band energies, 2 runs (28 atoms, 105 k-points, spin-polarised): 40 s (bands at 13 k-points) and 73 s (bands at 80 k-points) on 16 vCPUs (AMD EPYC).", "PBEsol+U DFPT permittivity and Born charges with their ground state (28 atoms, 18 k-points, spin-polarised): 4.7 min on 16 vCPUs (AMD EPYC).", "PBEsol+U DFPT permittivity and Born charges with their ground state (28 atoms, 36 k-points, 192-point k-mesh for the field's response in a reduced basis, spin-polarised): 6.5 min on 32 vCPUs (AMD EPYC).", "Together these used 94 vCPU-hours."]}}